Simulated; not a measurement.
{"formula": "RuPt3", "space_group": "P4/mmm", "property": "plasma frequency and Fermi velocity", "method": {"name": "r²SCAN", "program": "The DFT code and BoltzTraP2 26.3.1", "known_error": "In our tests on 28 metals, its plasma frequencies missed the measured ones by 13% in the median and were mostly too high, most of all in the magnets Fe and FeSn, at 1.7 and 2.6 times the measured."}, "notes": ["BoltzTraP2 interpolated the bands from 767 irreducible k-points. The sums over the Fermi surface are at 300 K, without spin–orbit coupling. The plasma frequency is Drude's, unscreened. All electrons are taken to have one mean free path λ, which isn't calculated. Correlations that make electrons heavier are left out."], "structure": {"cell": {"a": 2.749, "c": 7.849}, "sites": [["Ru", "1a", 0, 0, 0], ["Pt", "1b", 0, 0, 0.5], ["Pt", "2h", 0.5, 0.5, 0.2374]], "relaxed_in": "r²SCAN", "starting_structure": "a calculated one from the Alexandria database"}, "values": {"plasma_frequency_eV": 6.94, "rms_fermi_velocity_1e5_m_per_s": 4.87, "resistivity_times_mean_free_path_1e-16_ohm_m2": 5.54, "lowest_plasma_frequency_eV": 5.89, "highest_plasma_frequency_eV": 7.42, "resistivity_times_mean_free_path_along_best_axis_1e-16_ohm_m2": 4.81, "resistivity_times_mean_free_path_along_worst_axis_1e-16_ohm_m2": 7.93}, "ground_state": {"method": "r²SCAN", "program": "dft", "energy_above_hull_meV_per_atom": 3, "magnetic_order": "none"}, "notes_on_the_results": {"notes": ["The plasma frequency is 7.42 eV in the ab plane and 5.89 along c, with a root mean square of 6.94. On their own k-mesh, these sums have 1.15 states per eV and atom at the Fermi level.", "The resistivity times λ is 4.81 × 10⁻¹⁶ Ω m² in the ab plane and 7.93 along c, with a harmonic mean of 5.54."]}, "run_times": {"this_property": ["r²SCAN single point with band energies, 5 runs (4 atoms, 726 k-points): from 8 s (bands at 126 k-points) to 15 s (bands at 767 k-points) on 4 vCPUs (AMD EPYC), summing to 60 s.", "BoltzTraP2, band interpolation and Boltzmann transport, 3 runs (4 atoms, 11 bands): from 17 s (126 irreducible k-points) to 25 s (315 irreducible k-points) on 4 vCPUs (Intel Xeon), summing to 65 s.", "Together these used 8.3 vCPU-minutes."]}}